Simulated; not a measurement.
{"formula": "BaPd2In2", "space_group": "C2/m", "property": "Bader charges", "method": {"name": "r²SCAN, with Bader's analysis of the density", "program": "our DFT code", "known_error": "In our tests on over 100 crystals, our DFT code's and VASP's mean charges of an element differed by 0.01 e in the median, and by about 0.3 e at most, in perchlorates, where our DFT code's match a calculation with all the electrons."}, "notes": ["A Bader charge is not an oxidation state: in a salt it's usually smaller, and in an alloy it also counts how the atoms share the space.", "Our own script averages the atoms' charges, and gives any maximum of the density on a bond between two like atoms of a non-metal or metalloid to those atoms.", "Electrons between the atoms, as in an electride, count as an atom's unless the density has a maximum there."], "caution": "The crystal's structure or ground state is in some doubt; see the notes after the results.", "structure": {"cell": {"a": 6.79, "b": 7.183, "c": 5.863, "beta": 117.98}, "sites": [["Ba", "2a", 0, 0, 0], ["Pd", "4h", 0, 0.2033, 0.5], ["In", "4i", 0.3812, 0, 0.6973]], "relaxed_in": "r²SCAN", "starting_structure": "a calculated one from the Alexandria database"}, "values": {"mean_charges_e": {"Ba": 1.3, "Pd": -0.79, "In": 0.15}, "mean_basin_volumes_Å3": {"Ba": 27.4, "Pd": 24.4, "In": 25.0}}, "ground_state": {"method": "r²SCAN", "program": "our DFT code", "energy_above_hull_meV_per_atom": 25, "magnetic_order": "none"}, "notes_on_the_results": {"notes": ["The remaining notes are on the crystal's structure and ground state.", "Another structure of this formula, one from Alexandria in space group P4/nmm, lies 8 meV per atom below the crystal."]}, "run_times": {"this_property": ["Our DFT code, r²SCAN single point with Bader charges (5 atoms, 704 k-points): 34 s on 4 vCPUs (Intel Xeon)."]}}